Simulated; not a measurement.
{"material": "P6₃/mmc V₂AlC(0001) on Pm-3m ScAl₃(111)", "family": "joints between two conductors", "design": {"substrate": "ScAl3", "film": "V2AlC", "fit": 1}, "method": "One abrupt interface between two stoichiometric slabs in vacuum, at 0 K, with the film strained to the substrate. Indices are on the axes of each space group's standard setting. Each crystal was relaxed beforehand in r²SCAN+rVV10 in VASP. The learned potential PET-MAD ranked its faces and endings, and with D3 chose the arrangement, and but for magnetic metals and some other magnets set the film's thinning and inner displacements and each slab's far face, which DFT holds as they are. r²SCAN+rVV10 in our DFT code (PAW, 480 eV, dipole correction) relaxed up to 6 Å on each side of the interface, and the same atoms of each slab alone, for up to three pairs of endings. The values are those of the pair with the highest work of separation less the cost of its two cuts, which is the potential's less what the bare slabs gain in DFT.", "check_against_measurements": {"summary": "The works were compared with published values for 30 pairs. The 6 pairs of solid elements, whose values rest on estimated surface energies, were 0.27 J/m² off (root mean square), but the 24 of a metal on a carbide, nitride or boride, mostly measured as liquid drops and then raised by 28% (the median by which the solid metals' calculated surface energies exceed their liquids' measured surface tensions), were 1.3 J/m² too high on average, and their differences hardly beat predicting none (1.15 against 1.26 J/m²). The work functions of 41 faces, nearly all of elements, were 0.31 eV off, and 0.11 eV too low on average. Works between other compounds, and the distance, are unchecked. About a fifth of the library was added after this comparison: most of its magnets, ordered alloys and semimetals, every crystal of over 24 atoms, and those with Pr, Nd or a noble gas.", "properties": {"work of separation": {"bar": "missed, with an error in a change of 1.18 J/m², against a bar of 0.45 and 1.44 for predicting no change", "least_change_taken_as_resolved": "1.45 J/m²"}, "contact potential": {"bar": "missed, with an error in a change of 0.41 eV, against a bar of 0.30 and 0.82 for predicting no change", "least_change_taken_as_resolved": "0.45 eV"}}}, "warnings": ["Nothing tests how far the two crystals would react in time, or whether this interface could be grown. Other faces, endings or oxygen contents can give very different values."], "substrate": {"formula": "ScAl3", "space_group": "Pm-3m", "lattice_lengths_A": [4.079, 4.079, 4.079], "face": "(111)", "cells_in_the_ending": 1, "outer_planes_before_relaxing": "ScAl₃, ScAl₃ at 2.4 Å", "on_the_relaxed_bare_face": "each element's outermost atom lies at a depth of 0.0 Å for Al and 0.2 Å for Sc", "bare_work_function_eV": 4.36}, "film": {"formula": "V2AlC", "space_group": "P6_3/mmc", "lattice_lengths_A": [2.88, 2.88, 13.097], "face": "(0001)", "cells_in_the_ending": 1, "outer_planes_before_relaxing": "V, C at 1.1 Å, V at 2.3 Å", "on_the_relaxed_bare_face": "each element's outermost atom lies at a depth of 0.0 Å for V, 1.0 Å for C and 4.4 Å for Al", "note": "The lattice lengths are the unstrained crystal's, and the bare levels the strained film's.", "bare_work_function_eV": 4.9}, "fit": "4 cells of V₂AlC(0001) on 1 of ScAl₃(111), with [1-210] along [10-1], in 28.8 Å² and 52 atoms; the film is strained by +0.2% and +0.2% in the plane and −0.1% along its normal", "values": {"work_of_separation_J_per_m2": 4.65, "shortest_distance_across_A": 2.72, "contact_potential_eV": 0.54}, "standard_errors": {}, "definitions": {"work_of_separation_J_per_m2": "The energy to part the interface into two relaxed slabs, with the film still strained.", "shortest_distance_across_A": "The shortest distance between an atom of the substrate and one of the film.", "contact_potential_eV": "The film's work function less the substrate's, on the bare faces that join."}, "search": ["the learned potential PET-MAD, with D3's dispersion, relaxed 32 placings of 2 pairs of endings, and has a work of separation of 5.06 J/m² for this one", "ScAl₃ ends, before relaxing and in one cell of its face, in ScAl₃, ScAl₃ at 2.4 Å", "V₂AlC ends, before relaxing and in one cell of its face, in V, C at 1.1 Å, V at 2.3 Å"], "other_endings": [], "bonding": "shortest distance across 2.72 Å (V–Al, the film's atom first); contacts within 1.17 times their covalent radii and 0.7 Å of both atoms' shortest: V–Al 31.2 per nm² at 2.72 Å, V–Sc 10.4 per nm² at 2.89 Å", "structure": {"cell_A": [[5.769, 0.0, 0.0], [-2.885, 4.996, 0.0], [0.0, 0.0, 35.84]], "symbols": "Sc Al Al Al Sc Al Al Al Sc Al Al Al Sc Al Al Al Sc Al Al Al Al V C V Al V C V Al V C V Al V C V Al V C V Al V C V Al V C V Al V C V", "substrate_atoms": 20, "positions_from_the_learned_potential_A": [[-0.0, 3.33, 6.65], [4.31, 0.85, 6.56], [2.88, 3.31, 6.56], [1.46, 0.85, 6.56], [5.77, 0.0, 9.02], [1.45, 2.49, 8.96], [2.88, 0.01, 8.96], [4.31, 2.49, 8.96], [2.88, 1.67, 11.34], [-1.44, 4.16, 11.34], [-0.0, 1.67, 11.34], [1.44, 4.16, 11.34], [-0.0, 3.33, 13.69], [4.3, 0.85, 13.69], [2.89, 3.3, 13.69], [1.47, 0.85, 13.69], [-2.88, 5.0, 15.92], [1.49, 2.47, 16.12], [2.89, 0.05, 16.12], [4.29, 2.47, 16.12], [1.44, 2.5, 29.28], [1.44, 0.83, 27.08], [-0.0, 1.66, 25.96], [1.44, 2.5, 24.83], [1.44, 0.83, 22.68], [1.44, 2.5, 20.53], [0.0, 1.67, 19.4], [1.46, 0.84, 18.29], [5.77, 0.0, 29.28], [2.88, 3.33, 27.08], [1.44, 4.16, 25.96], [2.88, 4.99, 24.83], [2.89, 3.33, 22.68], [-2.88, 4.99, 20.52], [1.44, 4.16, 19.4], [2.89, 3.32, 18.29], [4.33, 2.5, 29.28], [4.33, 0.83, 27.08], [2.88, 1.66, 25.96], [4.33, 2.5, 24.83], [4.33, 0.83, 22.68], [-1.43, 2.5, 20.53], [2.89, 1.66, 19.42], [4.32, 0.84, 18.29], [2.88, 0.0, 29.28], [0.0, 3.33, 27.08], [-1.44, 4.16, 25.96], [-0.0, 4.99, 24.83], [0.0, 3.33, 22.68], [0.0, 4.99, 20.53], [-1.43, 4.16, 19.4], [0.0, 3.33, 18.24]], "relaxed_positions_A": [[-0.0, 3.33, 6.65], [4.31, 0.85, 6.56], [2.88, 3.31, 6.56], [1.46, 0.85, 6.56], [5.77, 0.0, 9.02], [1.45, 2.49, 8.96], [2.88, 0.01, 8.96], [4.31, 2.49, 8.96], [2.88, 1.67, 11.34], [-1.44, 4.16, 11.34], [0.0, 1.67, 11.34], [1.44, 4.16, 11.34], [0.01, 3.33, 13.73], [4.31, 0.84, 13.7], [2.89, 3.31, 13.7], [1.47, 0.84, 13.7], [-2.88, 5.0, 15.97], [1.49, 2.47, 16.15], [2.88, 0.05, 16.15], [4.28, 2.47, 16.15], [1.44, 2.5, 29.31], [1.45, 0.83, 27.1], [0.0, 1.66, 25.98], [1.45, 2.5, 24.85], [1.45, 0.83, 22.71], [1.44, 2.5, 20.56], [0.0, 1.67, 19.42], [1.46, 0.84, 18.33], [5.77, 0.0, 29.31], [2.89, 3.33, 27.1], [1.44, 4.16, 25.98], [2.89, 4.99, 24.85], [2.89, 3.33, 22.71], [-2.88, 4.99, 20.55], [1.44, 4.16, 19.42], [2.89, 3.31, 18.33], [4.33, 2.5, 29.31], [4.33, 0.83, 27.1], [2.89, 1.66, 25.98], [4.33, 2.5, 24.85], [4.33, 0.83, 22.71], [-1.43, 2.5, 20.56], [2.89, 1.66, 19.45], [4.31, 0.84, 18.33], [2.89, 0.0, 29.31], [0.0, 3.33, 27.1], [-1.44, 4.16, 25.98], [0.0, 4.99, 24.85], [0.0, 3.33, 22.71], [0.0, 4.98, 20.56], [-1.43, 4.16, 19.42], [0.0, 3.33, 18.26]], "largest_force_eV_per_A": 0.015}, "run_times": ["structure search with the learned potential PET-MAD and D3 (52 atoms): 92 s on 16 vCPUs (AMD EPYC).", "r²SCAN+rVV10 relaxation of a slab in our DFT code, 3 runs (20 to 52 atoms): 28 to 101 s each on 16 vCPUs (Intel Xeon).", "r²SCAN+rVV10 single point of a slab in our DFT code, 3 runs (20 to 52 atoms): 12 to 47 s each on 16 vCPUs (AMD EPYC, Intel Xeon)."]}